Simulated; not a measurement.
{"material": "amorphous La₂Si₂O₇", "defect": "Pt in place of Si", "method": "These results are calculated by density functional theory, in the hybrid HSE06 unless a key names another functional. The film is modelled by 6 periodic cells, with no surface, which were chosen from 8 for a low energy, a wide gap and few dangling bonds. First the learned potential PET-MAD-S 1.6 quenched them from the melt at about 70 K/ps, with springs to keep hot anions from pairing. r²SCAN then aged each by keeping whichever of over 100 local disturbances lowered it, and r²SCAN+rVV10 relaxed it to zero stress. Plain r²SCAN then relaxed its atoms once more. Each site is a random Si atom of a cell. The film only relaxes about the defect, and isn't melted or annealed with it, so an impurity that was there during growth may be bonded otherwise. Our plane-wave PAW DFT code relaxed each charge at fixed volume and spin, first in r²SCAN (500 eV) from distorted starts and from the neighbouring charges' structures, and then in HSE06 (450 eV) from the best of those, at Γ. Spin–orbit coupling and zero-point motion are left out. Charged cells have Kumagai and Oba's correction, and vertical levels that of Gake et al., both in our own code, with the film's dielectric constants from perturbation theory in r²SCAN, at Γ in one to three of its cells.", "known_error": "In our tests, mostly on vacancies, H and main-group guests in oxides and nitrides, a site's thermodynamic level in HSE06 moved by 0.05 eV in VASP at the same structures (root mean square), by 0.2 in a cell four times as large, and by 0.2 with 60% more starts, which moved a mean of six sites by 0.1. Most hardly moved, and a few by 1 eV or more. Those starts moved HSE06's vertical levels by 0.4 eV, and formation energies in both HSE06 and r²SCAN by 0.2, apart from two sites in Si₃N₄. Where we compared them, HSE06's gaps of such cells lay from about 1.5 eV under measured ones (SiO₂ and AlN) to about 1 over (Nb₂O₅), so whether a level near an edge is in a real film's gap isn't settled.", "check_against_measurements": "In HSE06, eleven vertical levels in amorphous oxides were 0.9 eV from measured absorption, photoemission and detrapping energies (root mean square), which misses our bar of 0.6, though an absorption also has the attraction that these leave out. The error in a change was 1.2 eV, against 2.1 for predicting none. HSE06's thermodynamic levels in two silicate glasses failed against redox potentials in melts: under 80% of pairs were in order, and changes were worse than predicting none. A melt compensates each charge and these cells don't, and the errors follow the defect's charge, by about 1 eV for each unit.", "definitions": "A level is the Fermi level at which two relaxed charges are equal in energy, whatever barrier lies between them. A vertical level keeps the atoms of its first charge, and has no attraction between electron and hole. Each method's edges are its own highest filled and lowest empty levels of the same cell with nothing added. They can be tail states, and they and the film's own traps can lie on the miscoordinated atoms that a fast quench leaves. U is the level at which a charge gains an electron less that at which it loses one. It is given only at sites where every carrier is on or beside the defect, and the spin on the Pt changes in both steps with no bond between anions made or broken, so its mean needn't be the difference of the mean levels. A carrier counts as spread if under about half of it lies in a sphere of 15 atoms' volume. So small a cell can't hold a shallow, hydrogen-like state. A state with no unpaired electron is spin-restricted. Each method has its own state of each charge, which is the lowest that it found, except that one with a spread carrier has to be 0.7 eV lower to count, and one with a carrier trapped elsewhere 0.5 eV. Charges that weren't tried can be lower, as the film itself can trap further carriers. A bond is any contact within 0.45 Å of the covalent radii's sum that no third atom bridges at over 80°. Formation energies have the Fermi level at the method's own valence edge, and exchange atoms with fcc Pt and Si. They leave out what the glass itself gained, where undoing the defect shows a gain. If the Pt held all the change, its formal valence would be the charge plus 4. An atom's spin or share is that in its Voronoi cell.", "charges_tried": ["+1", "0", "−1", "−2", "−3", "−4"], "site": "4 of 6", "place_angstrom": [7.01, 12.23, 9.6], "bonds_of_the_Si_that_was_there_in_r2scan": "O at 1.61, O at 1.62, O at 1.62, O at 1.68 Å", "the_host_cells_atoms_by_number_of_bonds_in_r2scan": {"La": {"7": 9, "8": 11}, "O": {"2": 6, "3": 37, "4": 27}, "Si": {"4": 20}}, "structure_before_relaxing_made_from_the_r2scan_host": {"lattice_angstrom": [[11.594, 0.433, 0.045], [0.423, 11.785, 0.27], [0.039, 0.266, 11.547]], "positions_angstrom": {"La1": [11.69, 1.93, 10.13], "La2": [5.4, 6.69, 3.81], "La3": [5.54, 3.78, 9.03], "La4": [1.68, 7.11, 2.46], "La5": [2.42, 5.55, 10.55], "La6": [10.77, 10.12, 4.49], "La7": [8.14, 5.8, 6.64], "La8": [7.86, 1.91, 0.59], "La9": [6.94, 9.87, 1.71], "La10": [2.31, 8.51, 5.87], "La11": [8.22, 9.17, 9.61], "La12": [11.23, 7.42, 8.13], "La13": [4.3, 11.31, -0.35], "La14": [8.88, 5.69, 10.52], "La15": [5.72, 9.76, 6.34], "La16": [11.24, 1.86, 6.17], "La17": [9.52, 6.13, 2.95], "La18": [7.69, 0.69, 6.08], "La19": [2.5, 3.75, 3.77], "La20": [3.79, 1.37, 6.9], "O21": [11.83, 5.57, 4.06], "O22": [1.17, 5.06, 8.59], "O23": [5.04, 6.18, 0.65], "O24": [7.42, 1.89, 9.53], "O25": [5.51, 12.78, 9.32], "O26": [6.96, 2.61, 4.5], "O27": [6.04, 2.8, 6.89], "O28": [5.96, 5.86, 8.06], "O29": [0.39, 9.15, 11.38], "O30": [3.55, 8.46, 3.29], "O31": [6.94, 7.68, 5.48], "O32": [5.33, 1.5, 0.43], "O33": [8.02, 8.3, 3.1], "O34": [1.81, 0.94, 11.66], "O35": [9.4, 1.95, 4.73], "O36": [0.67, 3.67, 10.91], "O37": [2.05, 1.39, 5.09], "O38": [5.17, 3.83, 1.8], "O39": [0.91, 8.43, 4.11], "O40": [6.08, 4.99, 5.26], "O41": [8.93, 7.01, 8.53], "O42": [1.37, 4.0, 6.07], "O43": [10.89, 7.77, 1.8], "O44": [10.59, 5.49, 6.58], "O45": [0.71, 11.15, 8.43], "O46": [10.34, 11.55, 6.72], "O47": [8.82, 4.54, 4.57], "O48": [3.11, 2.29, 1.72], "O49": [8.54, 3.02, 2.39], "O50": [0.53, 2.5, 1.81], "O51": [6.31, 8.57, 8.31], "O52": [4.29, 7.69, 7.0], "O53": [1.46, 4.9, 1.29], "O54": [5.73, 9.53, 3.85], "O55": [9.49, 2.04, 7.83], "O56": [4.49, 10.74, 1.95], "O57": [4.0, 3.8, 10.99], "O58": [3.32, 5.77, 3.69], "O59": [3.26, 3.56, 8.01], "O60": [9.45, 9.68, 0.51], "O61": [6.91, 4.52, 11.41], "O62": [11.02, 10.83, 2.35], "O63": [8.01, 4.22, 8.55], "O64": [0.96, 11.17, 5.2], "O65": [8.16, 10.04, 5.28], "O66": [7.0, 11.34, 10.95], "O67": [2.44, 0.51, 9.03], "O68": [9.53, 3.19, 10.31], "O69": [7.12, 7.39, 10.9], "O70": [3.52, 10.73, 4.56], "O71": [10.12, 7.74, 10.82], "O72": [5.87, 11.94, 6.24], "O73": [5.31, 8.88, 0.04], "O74": [7.66, 11.35, 8.43], "O75": [1.63, 0.33, 2.7], "O76": [1.45, 7.59, 9.46], "O77": [4.32, 2.97, 4.97], "O78": [2.56, 7.76, 11.76], "O79": [3.18, 10.48, 7.41], "O80": [0.26, 9.03, 6.87], "O81": [9.88, 0.77, 11.46], "O82": [1.09, 6.57, 6.18], "O83": [2.54, 9.91, 10.04], "O84": [10.27, 9.83, 8.85], "O85": [8.49, 11.58, 1.96], "O86": [7.05, 5.7, 2.22], "O87": [4.61, 7.21, 9.77], "O88": [10.37, 4.9, 1.03], "O89": [0.79, 2.45, 7.99], "O90": [9.53, 7.72, 5.08], "Si91": [0.27, 3.86, 0.87], "Si92": [10.62, 8.49, 0.39], "Si93": [9.93, 11.14, 1.26], "Si94": [1.67, 3.8, 7.73], "Si95": [8.14, 8.49, 4.73], "Si96": [11.13, 10.62, 7.77], "Si97": [1.75, 8.6, 10.66], "Si98": [2.35, 10.9, 8.71], "Si99": [4.25, 9.9, 3.3], "Si100": [8.48, 3.08, 3.99], "Si101": [5.8, 3.42, 5.39], "Si102": [5.27, 7.3, 8.23], "Si103": [6.13, 5.0, 1.11], "Si104": [5.52, 7.63, 11.11], "Si105": [1.83, 0.02, 4.26], "Si106": [8.7, 2.83, 8.96], "Si107": [11.91, 5.7, 5.68], "Si108": [1.73, 1.4, 1.53], "Si109": [4.41, 2.76, 0.8], "Pt110": [7.01, 12.23, 9.6]}}, "gap_in_hse06_ev": 5.71, "gap_in_r2scan_ev": 4.49, "levels": [{"charges": "+1/0", "above_valence_edge_in_hse06_ev": 0.96, "below_conduction_edge_in_hse06_ev": 4.75, "above_valence_edge_in_r2scan_ev": 0.41}, {"charges": "0/−1", "above_valence_edge_in_hse06_ev": 1.63, "below_conduction_edge_in_hse06_ev": 4.08, "above_valence_edge_in_r2scan_ev": 1.03}, {"charges": "−1/−2", "above_valence_edge_in_hse06_ev": 2.28, "below_conduction_edge_in_hse06_ev": 3.44, "above_valence_edge_in_r2scan_ev": 1.56}, {"charges": "−2/−3", "above_valence_edge_in_hse06_ev": 5.01, "below_conduction_edge_in_hse06_ev": 0.7, "above_valence_edge_in_r2scan_ev": 3.95}, {"charges": "−3/−4", "above_valence_edge_in_hse06_ev": 3.09, "below_conduction_edge_in_hse06_ev": 2.62, "above_valence_edge_in_r2scan_ev": 2.33}, {"charges": "−2/−4", "above_valence_edge_in_hse06_ev": 4.05, "below_conduction_edge_in_hse06_ev": 1.66, "above_valence_edge_in_r2scan_ev": 3.14}], "vertical_levels": [{"from_charge": "+1", "to_charge": "0", "above_valence_edge_in_hse06_ev": 2.07, "below_conduction_edge_in_hse06_ev": 3.64}, {"from_charge": "0", "to_charge": "+1", "above_valence_edge_in_hse06_ev": -0.16, "below_conduction_edge_in_hse06_ev": 5.88, "notes_on_hse06": ["Here it lies within the valence band."]}, {"from_charge": "0", "to_charge": "−1", "above_valence_edge_in_hse06_ev": 2.71, "below_conduction_edge_in_hse06_ev": 3.0}, {"from_charge": "−1", "to_charge": "0", "above_valence_edge_in_hse06_ev": 0.58, "below_conduction_edge_in_hse06_ev": 5.14}, {"from_charge": "−1", "to_charge": "−2", "above_valence_edge_in_hse06_ev": 3.46, "below_conduction_edge_in_hse06_ev": 2.25}, {"from_charge": "−2", "to_charge": "−1", "above_valence_edge_in_hse06_ev": 1.13, "below_conduction_edge_in_hse06_ev": 4.59}, {"from_charge": "−3", "to_charge": "−2", "above_valence_edge_in_hse06_ev": 2.45, "below_conduction_edge_in_hse06_ev": 3.26}, {"from_charge": "−3", "to_charge": "−4", "above_valence_edge_in_hse06_ev": 5.74, "below_conduction_edge_in_hse06_ev": -0.03, "notes_on_hse06": ["Here it lies within the conduction band."]}, {"from_charge": "−4", "to_charge": "−3", "above_valence_edge_in_hse06_ev": 1.73, "below_conduction_edge_in_hse06_ev": 3.98}], "u_by_charge_in_hse06_ev": {"0": 0.67, "−1": 0.65, "−2": 2.73, "−3": -1.92}, "states_in_hse06": [{"charge": "+1", "unpaired_electrons": 3, "carriers": "on or beside the defect", "lowest_of_the_charges_tried_at_fermi_levels": "below 0.96 eV", "formation_energy_in_r2scan_ev": 8.34, "correction_included_in_hse06_ev": 0.23, "bonds_of_the_added_Pt": "O at 1.83, O at 1.85, O at 1.88, O at 1.92 Å", "atoms_with_most_spin": [{"atom": "Pt110", "spin": 1.1}, {"atom": "O66", "spin": 0.67, "from_the_added_atom_angstrom": 1.9, "bonds": "Pt at 1.85, La at 2.71, La at 2.87, La at 2.90 Å"}, {"atom": "O25", "spin": 0.66, "from_the_added_atom_angstrom": 1.8, "bonds": "Pt at 1.83, La at 2.62, La at 2.66, La at 2.80 Å"}, {"atom": "O74", "spin": 0.29, "from_the_added_atom_angstrom": 1.9, "bonds": "Pt at 1.88, La at 2.43, La at 2.46, La at 2.70 Å"}], "other_minima": [{"uncorrected_energy_over_this_in_hse06_ev": 0.17, "unpaired_electrons": 1}], "unpaired_electrons_tried_in_either_method": [1, 3, 5], "starts": {"HSE06": 6, "r²SCAN": 16}, "largest_force_ev_per_angstrom": 0.022, "relaxed_positions_of_atoms_that_moved_over_0.15_angstrom": {"La1": [11.68, 1.98, 9.95], "La3": [5.68, 3.74, 9.11], "La4": [1.44, 7.22, 2.37], "La6": [11.09, 10.52, 4.41], "La8": [7.89, 1.93, 0.44], "La10": [2.35, 8.35, 5.87], "La13": [4.14, 11.28, -0.16], "La15": [5.44, 9.59, 6.69], "La16": [10.89, 2.22, 6.09], "La17": [9.49, 5.52, 2.96], "La18": [7.53, 0.05, 5.48], "La19": [2.55, 3.99, 3.63], "La20": [3.52, 1.78, 6.8], "O23": [5.14, 6.24, 0.87], "O24": [7.45, 2.13, 9.59], "O25": [5.24, 13.01, 9.49], "O26": [6.94, 2.42, 4.6], "O27": [5.8, 2.91, 6.92], "O28": [6.1, 5.79, 8.14], "O29": [0.4, 8.92, 11.66], "O30": [4.38, 9.02, 4.46], "O31": [6.92, 7.91, 5.67], "O33": [7.34, 8.28, 3.16], "O35": [9.21, 1.27, 4.34], "O36": [0.8, 3.65, 10.82], "O37": [1.89, 1.95, 4.86], "O39": [1.32, 8.82, 3.91], "O40": [6.32, 4.95, 5.2], "O42": [1.62, 4.37, 6.07], "O43": [10.61, 7.61, 1.88], "O44": [10.65, 5.29, 6.56], "O46": [10.26, 11.7, 6.78], "O47": [9.22, 3.81, 4.82], "O51": [6.2, 8.46, 8.53], "O52": [4.24, 7.47, 7.2], "O54": [6.19, 10.86, 4.4], "O55": [9.84, 2.13, 8.15], "O56": [4.66, 10.65, 2.25], "O58": [3.21, 6.19, 3.7], "O59": [3.25, 3.76, 8.11], "O62": [10.94, 10.79, 2.2], "O63": [8.23, 4.29, 8.51], "O64": [0.99, 11.63, 5.35], "O65": [8.79, 9.76, 4.9], "O66": [6.89, 11.16, 10.52], "O68": [9.59, 3.29, 10.44], "O70": [3.66, 11.49, 4.75], "O72": [5.73, 12.02, 7.06], "O74": [7.61, 10.67, 7.89], "O77": [4.35, 3.13, 4.85], "O79": [3.1, 10.12, 7.54], "O80": [0.28, 9.19, 6.74], "O81": [9.91, 0.72, 11.28], "O82": [0.69, 6.77, 5.95], "O83": [2.43, 9.96, 10.22], "O85": [8.44, 11.58, 1.68], "O86": [7.08, 5.55, 2.39], "O87": [4.66, 6.99, 9.95], "O88": [10.4, 4.87, 0.88], "O89": [0.96, 2.54, 7.76], "O90": [9.13, 7.08, 4.71], "Si92": [10.52, 8.35, 0.46], "Si93": [9.9, 11.1, 1.07], "Si94": [1.69, 4.0, 7.7], "Si95": [8.1, 8.33, 4.62], "Si99": [4.69, 10.53, 3.86], "Si100": [8.47, 2.67, 3.96], "Si102": [5.28, 7.14, 8.4], "Si105": [1.79, 0.45, 4.27], "Pt110": [6.4, 11.75, 8.84]}}, {"charge": "0", "unpaired_electrons": 2, "carriers": "on or beside the defect", "lowest_of_the_charges_tried_at_fermi_levels": "above 0.96 eV and below 1.63 eV", "formation_energy_in_r2scan_ev": 8.75, "bonds_of_the_added_Pt": "O at 1.84, O at 1.90, O at 1.93, O at 1.96 Å", "atoms_with_most_spin": [{"atom": "Pt110", "spin": 0.91}, {"atom": "O66", "spin": 0.59, "from_the_added_atom_angstrom": 1.8, "bonds": "Pt at 1.84, La at 2.69, La at 2.81, La at 2.86 Å"}, {"atom": "O72", "spin": 0.21, "from_the_added_atom_angstrom": 1.9, "bonds": "Pt at 1.90, La at 2.34, La at 2.49, La at 2.59 Å"}, {"atom": "O25", "spin": 0.15, "from_the_added_atom_angstrom": 1.9, "bonds": "Pt at 1.93, La at 2.39, La at 2.49, La at 2.65 Å"}], "other_minima": [{"uncorrected_energy_over_this_in_hse06_ev": 0.52, "unpaired_electrons": 0}], "unpaired_electrons_tried_in_either_method": [0, 2, 4], "starts": {"HSE06": 2, "r²SCAN": 18}, "largest_force_ev_per_angstrom": 0.02, "relaxed_positions_of_atoms_that_moved_over_0.15_angstrom": {"La1": [11.7, 1.97, 9.95], "La3": [5.7, 3.67, 9.16], "La4": [1.45, 7.21, 2.35], "La6": [11.08, 10.52, 4.39], "La8": [7.92, 1.92, 0.44], "La13": [4.22, 11.47, -0.38], "La15": [5.45, 9.59, 6.73], "La16": [10.91, 2.2, 6.07], "La17": [9.51, 5.5, 2.95], "La18": [7.52, 0.03, 5.51], "La19": [2.56, 3.98, 3.67], "La20": [3.53, 1.78, 6.92], "O22": [1.05, 5.2, 8.59], "O23": [5.17, 6.24, 0.87], "O24": [7.51, 2.12, 9.61], "O25": [5.22, 13.14, 9.48], "O26": [6.94, 2.41, 4.61], "O27": [5.82, 2.93, 6.93], "O28": [6.08, 5.74, 8.09], "O29": [0.42, 8.91, 11.64], "O30": [4.39, 9.0, 4.46], "O31": [6.91, 7.91, 5.66], "O33": [7.3, 8.33, 3.15], "O35": [9.22, 1.26, 4.33], "O36": [0.82, 3.65, 10.82], "O37": [1.88, 1.93, 4.88], "O39": [1.31, 8.8, 3.9], "O40": [6.32, 4.94, 5.17], "O42": [1.6, 4.38, 6.08], "O43": [10.63, 7.6, 1.85], "O44": [10.63, 5.33, 6.54], "O46": [10.26, 11.71, 6.77], "O47": [9.24, 3.8, 4.83], "O51": [6.18, 8.39, 8.54], "O52": [4.21, 7.44, 7.2], "O54": [6.19, 10.84, 4.51], "O55": [9.87, 2.13, 8.14], "O56": [4.74, 10.65, 2.29], "O58": [3.22, 6.19, 3.69], "O59": [3.22, 3.81, 8.16], "O60": [9.42, 9.59, 0.38], "O62": [10.94, 10.77, 2.18], "O63": [8.26, 4.29, 8.51], "O64": [1.0, 11.61, 5.34], "O65": [8.81, 9.75, 4.89], "O66": [6.94, 11.21, 10.49], "O68": [9.63, 3.3, 10.44], "O70": [3.66, 11.46, 4.75], "O72": [5.72, 12.04, 7.07], "O74": [7.57, 10.57, 7.78], "O77": [4.34, 3.12, 4.88], "O79": [3.07, 10.12, 7.54], "O80": [0.26, 9.18, 6.72], "O81": [9.94, 0.7, 11.27], "O82": [0.71, 6.78, 5.95], "O83": [2.44, 9.97, 10.21], "O85": [8.44, 11.56, 1.66], "O86": [7.12, 5.58, 2.38], "O87": [4.66, 6.92, 9.94], "O88": [10.42, 4.85, 0.88], "O89": [0.96, 2.55, 7.76], "O90": [9.1, 7.07, 4.66], "Si92": [10.54, 8.34, 0.43], "Si93": [9.91, 11.08, 1.05], "Si94": [1.66, 4.02, 7.71], "Si95": [8.08, 8.34, 4.59], "Si99": [4.72, 10.51, 3.89], "Si100": [8.47, 2.65, 3.97], "Si102": [5.26, 7.07, 8.37], "Si105": [1.81, 0.44, 4.28], "Si106": [8.82, 2.89, 9.08], "Pt110": [6.42, 11.78, 8.82]}}, {"charge": "−1", "unpaired_electrons": 1, "carriers": "on or beside the defect", "lowest_of_the_charges_tried_at_fermi_levels": "above 1.63 eV and below 2.28 eV", "formation_energy_in_r2scan_ev": 9.78, "correction_included_in_hse06_ev": 0.02, "bonds_of_the_added_Pt": "O at 1.93, O at 1.94, O at 1.99, O at 2.02 Å", "atoms_with_most_spin": [{"atom": "Pt110", "spin": 0.5}, {"atom": "O66", "spin": 0.34, "from_the_added_atom_angstrom": 1.9, "bonds": "Pt at 1.94, La at 2.60, La at 2.64, La at 2.66 Å"}, {"atom": "O72", "spin": 0.14, "from_the_added_atom_angstrom": 1.9, "bonds": "Pt at 1.93, La at 2.31, La at 2.46, La at 2.52 Å"}], "unpaired_electrons_tried_in_either_method": [1, 3], "starts": {"HSE06": 1, "r²SCAN": 20}, "largest_force_ev_per_angstrom": 0.025, "relaxed_positions_of_atoms_that_moved_over_0.15_angstrom": {"La1": [11.7, 1.96, 9.96], "La3": [5.69, 3.66, 9.18], "La4": [1.45, 7.2, 2.34], "La6": [11.05, 10.52, 4.39], "La8": [7.91, 1.9, 0.43], "La9": [6.84, 9.85, 1.48], "La13": [4.31, 11.52, -0.45], "La15": [5.44, 9.6, 6.75], "La16": [10.91, 2.17, 6.07], "La17": [9.5, 5.49, 2.96], "La18": [7.5, 0.02, 5.54], "La19": [2.56, 3.97, 3.69], "La20": [3.56, 1.76, 6.98], "O22": [1.0, 5.18, 8.59], "O23": [5.16, 6.21, 0.87], "O24": [7.52, 2.12, 9.6], "O25": [5.2, 13.22, 9.47], "O26": [6.95, 2.42, 4.61], "O27": [5.83, 2.96, 6.93], "O28": [6.07, 5.73, 8.07], "O29": [0.42, 8.91, 11.63], "O30": [4.37, 8.98, 4.45], "O31": [6.89, 7.91, 5.64], "O33": [7.27, 8.35, 3.12], "O35": [9.23, 1.25, 4.33], "O36": [0.81, 3.64, 10.82], "O37": [1.87, 1.92, 4.88], "O39": [1.28, 8.78, 3.9], "O40": [6.31, 4.95, 5.14], "O42": [1.57, 4.37, 6.08], "O43": [10.63, 7.59, 1.84], "O46": [10.26, 11.71, 6.77], "O47": [9.26, 3.78, 4.82], "O51": [6.13, 8.37, 8.55], "O52": [4.17, 7.42, 7.2], "O54": [6.18, 10.82, 4.54], "O55": [9.87, 2.14, 8.14], "O56": [4.78, 10.65, 2.28], "O58": [3.21, 6.18, 3.69], "O59": [3.19, 3.84, 8.18], "O60": [9.43, 9.58, 0.38], "O62": [10.95, 10.77, 2.18], "O63": [8.27, 4.3, 8.51], "O64": [1.0, 11.58, 5.33], "O65": [8.81, 9.74, 4.88], "O66": [6.81, 11.14, 10.57], "O67": [2.41, 0.42, 8.91], "O68": [9.64, 3.3, 10.44], "O70": [3.66, 11.44, 4.73], "O72": [5.72, 12.03, 7.01], "O74": [7.54, 10.5, 7.73], "O77": [4.34, 3.12, 4.88], "O79": [3.05, 10.12, 7.53], "O80": [0.23, 9.18, 6.73], "O81": [9.94, 0.7, 11.27], "O82": [0.73, 6.79, 5.97], "O83": [2.43, 9.96, 10.2], "O85": [8.44, 11.55, 1.65], "O86": [7.13, 5.58, 2.37], "O87": [4.65, 6.86, 9.93], "O88": [10.42, 4.85, 0.88], "O89": [0.95, 2.54, 7.77], "O90": [9.07, 7.08, 4.63], "Si92": [10.54, 8.34, 0.42], "Si93": [9.91, 11.08, 1.05], "Si94": [1.64, 4.01, 7.71], "Si95": [8.06, 8.35, 4.57], "Si98": [2.26, 10.77, 8.75], "Si99": [4.74, 10.49, 3.88], "Si100": [8.48, 2.64, 3.97], "Si102": [5.23, 7.05, 8.36], "Si103": [6.18, 4.96, 1.24], "Si105": [1.81, 0.43, 4.27], "Si106": [8.83, 2.89, 9.07], "Pt110": [6.39, 11.77, 8.79]}}, {"charge": "−2", "unpaired_electrons": 0, "carriers": "on or beside the defect", "lowest_of_the_charges_tried_at_fermi_levels": "above 2.28 eV and below 4.05 eV", "formation_energy_in_r2scan_ev": 11.34, "correction_included_in_hse06_ev": 0.3, "bonds_of_the_added_Pt": "O at 2.00, O at 2.01, O at 2.03, O at 2.08 Å", "other_minima": [{"uncorrected_energy_over_this_in_hse06_ev": 0.36, "unpaired_electrons": 0}], "unpaired_electrons_tried_in_either_method": [0, 2], "starts": {"HSE06": 2, "r²SCAN": 25}, "largest_force_ev_per_angstrom": 0.015, "relaxed_positions_of_atoms_that_moved_over_0.15_angstrom": {"La1": [11.71, 1.96, 9.97], "La3": [5.69, 3.64, 9.17], "La4": [1.45, 7.18, 2.36], "La6": [11.03, 10.51, 4.4], "La8": [7.89, 1.85, 0.4], "La9": [6.86, 9.88, 1.41], "La13": [4.4, 11.47, -0.49], "La15": [5.44, 9.63, 6.77], "La16": [10.92, 2.14, 6.07], "La17": [9.51, 5.49, 2.97], "La18": [7.47, 0.03, 5.55], "La19": [2.56, 3.96, 3.7], "La20": [3.62, 1.7, 7.0], "O22": [0.98, 5.16, 8.58], "O23": [5.15, 6.17, 0.89], "O24": [7.53, 2.12, 9.59], "O25": [5.21, 13.21, 9.45], "O26": [6.98, 2.43, 4.61], "O27": [5.86, 2.99, 6.93], "O28": [6.05, 5.73, 8.07], "O29": [0.42, 8.9, 11.63], "O30": [4.37, 8.97, 4.42], "O31": [6.88, 7.91, 5.63], "O33": [7.26, 8.35, 3.11], "O35": [9.25, 1.22, 4.32], "O36": [0.81, 3.64, 10.83], "O37": [1.87, 1.9, 4.87], "O39": [1.25, 8.76, 3.92], "O40": [6.33, 4.96, 5.13], "O42": [1.53, 4.33, 6.07], "O43": [10.64, 7.58, 1.85], "O46": [10.26, 11.72, 6.79], "O47": [9.31, 3.76, 4.78], "O51": [6.12, 8.36, 8.57], "O52": [4.14, 7.42, 7.23], "O54": [6.19, 10.79, 4.53], "O55": [9.88, 2.15, 8.13], "O56": [4.8, 10.65, 2.28], "O58": [3.22, 6.16, 3.68], "O59": [3.19, 3.83, 8.18], "O62": [11.02, 10.76, 2.18], "O63": [8.27, 4.32, 8.52], "O64": [1.02, 11.55, 5.33], "O65": [8.81, 9.74, 4.87], "O66": [6.83, 11.12, 10.72], "O67": [2.41, 0.42, 8.91], "O68": [9.64, 3.31, 10.44], "O70": [3.67, 11.42, 4.72], "O72": [5.73, 12.04, 6.91], "O73": [5.15, 8.76, 0.08], "O74": [7.54, 10.45, 7.7], "O77": [4.36, 3.12, 4.87], "O79": [3.03, 10.13, 7.53], "O80": [0.21, 9.17, 6.75], "O81": [9.95, 0.69, 11.28], "O82": [0.78, 6.78, 6.01], "O83": [2.43, 9.93, 10.19], "O85": [8.51, 11.56, 1.74], "O86": [7.15, 5.56, 2.36], "O87": [4.64, 6.84, 9.95], "O88": [10.42, 4.84, 0.89], "O89": [0.94, 2.52, 7.77], "O90": [9.05, 7.08, 4.62], "Si92": [10.54, 8.33, 0.43], "Si93": [9.94, 11.08, 1.08], "Si94": [1.64, 3.99, 7.71], "Si95": [8.04, 8.36, 4.55], "Si98": [2.26, 10.77, 8.76], "Si99": [4.76, 10.47, 3.87], "Si100": [8.5, 2.62, 3.94], "Si102": [5.21, 7.05, 8.38], "Si103": [6.19, 4.94, 1.24], "Si105": [1.83, 0.4, 4.26], "Si106": [8.84, 2.91, 9.07], "Pt110": [6.39, 11.72, 8.78]}}, {"charge": "−3", "unpaired_electrons": 1, "carriers": "on or beside the defect", "formation_energy_in_r2scan_ev": 15.29, "correction_included_in_hse06_ev": 0.71, "bonds_of_the_added_Pt": "O at 2.02, O at 2.05, O at 2.32 Å", "atoms_with_most_spin": [{"atom": "Pt110", "spin": 0.59}, {"atom": "O72", "spin": 0.19, "from_the_added_atom_angstrom": 2.6, "bonds": "La at 2.24, La at 2.28, La at 2.37 Å"}, {"atom": "O66", "spin": 0.17, "from_the_added_atom_angstrom": 2.3, "bonds": "Pt at 2.32, La at 2.44, La at 2.51, La at 2.60, La at 2.81 Å"}], "unpaired_electrons_tried_in_either_method": [1, 3], "starts": {"HSE06": 2, "r²SCAN": 25}, "largest_force_ev_per_angstrom": 0.02, "relaxed_positions_of_atoms_that_moved_over_0.15_angstrom": {"La2": [5.48, 6.57, 3.6], "La6": [10.71, 10.51, 4.39], "La7": [7.97, 6.13, 6.79], "La8": [7.66, 1.44, 0.06], "La9": [6.81, 9.95, 1.71], "La10": [2.25, 8.67, 5.88], "La12": [11.24, 7.56, 8.22], "La13": [4.4, 11.47, -0.4], "La14": [9.02, 5.62, 10.52], "La15": [5.75, 9.76, 6.5], "La16": [10.96, 2.27, 5.82], "La17": [9.6, 5.78, 3.03], "La18": [7.62, 0.86, 6.38], "La20": [3.7, 1.48, 7.01], "O21": [11.92, 5.73, 4.06], "O22": [0.93, 5.05, 8.61], "O23": [5.34, 6.06, 0.79], "O24": [7.54, 2.09, 9.18], "O25": [5.2, 13.29, 9.48], "O28": [5.62, 5.69, 7.78], "O29": [0.59, 8.94, 11.56], "O30": [3.76, 8.49, 3.59], "O31": [6.7, 7.82, 5.35], "O32": [5.22, 1.43, 0.55], "O33": [7.53, 8.07, 2.9], "O35": [9.19, 1.13, 4.41], "O37": [2.1, 1.58, 5.02], "O39": [0.9, 8.65, 4.06], "O40": [6.44, 4.99, 5.07], "O43": [10.85, 7.6, 1.83], "O44": [10.5, 5.66, 6.46], "O45": [0.69, 10.98, 8.74], "O46": [10.34, 11.9, 7.11], "O47": [9.54, 3.63, 4.15], "O49": [8.27, 2.4, 2.09], "O51": [6.43, 8.15, 8.21], "O52": [4.1, 7.83, 7.23], "O54": [5.78, 10.1, 3.95], "O55": [9.19, 2.69, 7.2], "O56": [4.31, 10.6, 1.91], "O58": [3.32, 5.84, 3.53], "O59": [3.06, 3.64, 8.08], "O60": [9.61, 9.5, 0.37], "O61": [6.98, 4.29, 11.35], "O62": [11.12, 10.78, 2.18], "O63": [7.97, 4.56, 8.61], "O64": [0.82, 11.51, 5.22], "O65": [8.45, 9.84, 4.82], "O66": [6.92, 11.33, 11.08], "O68": [9.79, 3.24, 9.85], "O69": [7.28, 7.15, 10.8], "O70": [3.35, 10.82, 4.59], "O71": [10.45, 7.52, 10.77], "O72": [5.77, 12.04, 6.37], "O73": [5.55, 8.68, 0.03], "O74": [7.59, 10.54, 7.78], "O77": [4.43, 3.21, 4.87], "O78": [2.76, 7.64, 11.79], "O80": [0.12, 9.21, 6.82], "O81": [9.94, 0.6, 11.22], "O83": [2.68, 9.87, 10.13], "O85": [8.6, 11.39, 1.76], "O86": [7.36, 5.34, 2.19], "O87": [4.73, 6.96, 9.85], "O88": [10.36, 4.76, 0.99], "O89": [0.65, 2.43, 7.84], "O90": [9.12, 7.26, 4.8], "Si92": [10.75, 8.3, 0.39], "Si93": [10.03, 10.99, 1.07], "Si94": [1.49, 3.83, 7.73], "Si95": [7.98, 8.36, 4.45], "Si96": [11.06, 10.72, 7.89], "Si97": [1.94, 8.52, 10.73], "Si99": [4.27, 10.03, 3.42], "Si100": [8.53, 2.44, 3.65], "Si101": [5.95, 3.47, 5.29], "Si102": [5.16, 7.15, 8.22], "Si103": [6.34, 4.76, 1.12], "Si104": [5.71, 7.42, 11.14], "Si105": [1.77, 0.19, 4.28], "Si106": [8.69, 3.1, 8.66], "Si107": [11.88, 5.86, 5.68], "Pt110": [6.34, 11.74, 8.87]}}, {"charge": "−4", "unpaired_electrons": 0, "carriers": "on or beside the defect", "lowest_of_the_charges_tried_at_fermi_levels": "above 4.05 eV", "formation_energy_in_r2scan_ev": 17.62, "correction_included_in_hse06_ev": 1.17, "bonds_of_the_added_Pt": "O at 1.98, O at 2.03, La at 3.02 Å", "other_minima": [{"uncorrected_energy_over_this_in_hse06_ev": 0.48, "unpaired_electrons": 0}], "unpaired_electrons_tried_in_either_method": [0, 2], "starts": {"HSE06": 2, "r²SCAN": 18}, "largest_force_ev_per_angstrom": 0.016, "relaxed_positions_of_atoms_that_moved_over_0.15_angstrom": {"La2": [5.48, 6.84, 3.59], "La3": [5.38, 3.71, 8.92], "La4": [1.62, 7.24, 2.6], "La5": [2.55, 5.5, 10.59], "La6": [10.74, 10.62, 4.41], "La7": [8.15, 6.18, 6.77], "La8": [7.78, 1.75, 0.24], "La9": [6.96, 9.86, 1.95], "La10": [2.21, 8.76, 5.95], "La11": [7.98, 9.24, 9.56], "La12": [11.33, 7.51, 8.29], "La13": [4.52, 11.0, -0.5], "La15": [5.79, 9.68, 6.62], "La16": [10.92, 2.3, 5.93], "La17": [9.57, 5.95, 3.04], "La18": [7.54, 0.68, 6.3], "La19": [2.62, 3.82, 3.68], "La20": [3.78, 1.08, 6.89], "O21": [11.88, 5.81, 4.08], "O22": [1.31, 5.01, 8.57], "O23": [5.07, 5.72, 0.31], "O24": [7.37, 2.18, 9.36], "O25": [5.14, 11.1, 8.73], "O26": [7.12, 2.66, 4.52], "O27": [5.96, 2.89, 6.79], "O28": [4.49, 5.86, 8.96], "O29": [0.49, 9.05, 11.54], "O30": [3.45, 8.5, 3.62], "O31": [6.96, 7.85, 5.45], "O32": [5.27, 1.19, 0.38], "O33": [7.88, 7.86, 3.02], "O34": [1.58, 0.92, 11.66], "O35": [9.25, 1.28, 4.43], "O37": [2.2, 1.6, 4.95], "O38": [5.15, 3.51, 1.66], "O39": [0.8, 8.71, 4.16], "O40": [6.41, 5.12, 5.32], "O41": [9.12, 7.03, 8.64], "O45": [0.57, 11.14, 8.82], "O46": [10.3, 11.82, 7.06], "O47": [9.54, 3.84, 4.34], "O48": [3.07, 2.12, 1.7], "O49": [8.43, 2.67, 2.19], "O51": [6.48, 7.62, 8.2], "O52": [4.05, 8.11, 7.55], "O54": [5.65, 9.61, 4.0], "O55": [9.08, 2.6, 7.34], "O56": [4.35, 10.58, 1.97], "O57": [3.91, 3.48, 10.91], "O58": [3.39, 5.84, 3.49], "O59": [3.18, 3.28, 7.82], "O61": [7.05, 4.3, 11.4], "O62": [11.04, 10.93, 2.19], "O63": [7.73, 4.59, 8.56], "O64": [0.85, 11.57, 5.3], "O65": [8.45, 9.97, 4.53], "O66": [6.62, 10.32, 11.26], "O68": [9.57, 3.35, 9.92], "O69": [7.27, 7.34, 11.12], "O70": [3.37, 10.85, 4.59], "O71": [10.4, 7.57, 10.85], "O72": [5.85, 11.9, 6.01], "O73": [5.49, 7.99, 1.4], "O74": [7.71, 10.3, 7.53], "O75": [1.44, 0.32, 2.71], "O76": [1.57, 7.52, 9.61], "O77": [4.52, 3.31, 4.67], "O78": [2.66, 7.76, 11.9], "O79": [2.76, 10.66, 7.38], "O80": [0.16, 9.19, 7.01], "O81": [9.88, 0.72, 11.2], "O82": [1.12, 6.72, 6.23], "O84": [10.18, 9.84, 9.01], "O85": [8.53, 11.57, 1.7], "O86": [6.93, 5.4, 2.22], "O87": [4.9, 8.08, 10.22], "O89": [0.61, 2.5, 7.82], "O90": [9.44, 7.47, 5.01], "Si93": [9.97, 11.11, 1.05], "Si95": [8.2, 8.39, 4.53], "Si96": [11.01, 10.73, 7.98], "Si97": [1.85, 8.57, 10.79], "Si98": [2.21, 10.97, 8.84], "Si100": [8.59, 2.63, 3.77], "Si101": [5.97, 3.56, 5.3], "Si102": [4.95, 7.39, 8.68], "Si103": [6.13, 4.68, 1.05], "Si104": [5.71, 7.51, 11.55], "Si105": [1.77, 0.21, 4.28], "Si106": [8.51, 3.16, 8.72], "Si107": [11.95, 5.87, 5.7], "Si109": [4.35, 2.46, 0.7], "Pt110": [6.47, 12.5, 9.19]}}]}